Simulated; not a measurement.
{"formula": "YHfAg6", "space_group": "Pmm2", "property": "electric field gradients and quadrupole couplings", "method": {"name": "r²SCAN", "program": "dft", "known_error": "In our tests on 74 crystals, 83 quadrupole couplings of various elements lay typically 10% from the measured ones, and within 25% four times in five, though small ones can be far off."}, "notes": ["The gradients are for atoms at rest. Vzz is the tensor's principal value of largest size. A coupling is the size of eQVzz/h, for the isotope's tabulated quadrupole moment Q (Stone, IAEA, INDC(NDS)-0833, 2021). A site's number counts its element's sites in the structure's order.", "Spin–orbit coupling is left out, which can move the gradients at and beside Hf. In our tests it moved some heavy elements' by next to nothing, and Bi's in Bi₂Se₃ by over half."], "caution": "Some of these results are doubtful; see the notes after them.", "values": {"sites": {"Y": {"Vzz_1e21_V_per_m2": 2.27, "asymmetry": 0.46}, "Hf": {"Vzz_1e21_V_per_m2": 6.92, "asymmetry": 0.54, "Vzz_axis": "along c", "isotope": "177Hf", "quadrupole_coupling_size_MHz": 564, "highest_NQR_line_MHz": 117}, "Ag1": {"Vzz_1e21_V_per_m2": 5.05, "asymmetry": 0.8}, "Ag2": {"Vzz_1e21_V_per_m2": 4.61, "asymmetry": 0.8}, "Ag3": {"Vzz_1e21_V_per_m2": -3.47, "asymmetry": 0.54}, "Ag4": {"Vzz_1e21_V_per_m2": 2.69, "asymmetry": 0.4}}}, "structure": {"cell": {"a": 4.9, "b": 6.114, "c": 5.064}, "sites": [["Y", "1a", 0, 0, 0], ["Hf", "1d", 0.5, 0.5, 0.309], ["Ag", "1b", 0, 0.5, 0.9918], ["Ag", "1c", 0.5, 0, 0.3461], ["Ag", "2g", 0, 0.2678, 0.4935], ["Ag", "2h", 0.5, 0.2602, 0.8158]], "relaxed_in": "r²SCAN", "starting_structure": "a calculated one from the Open Quantum Materials Database"}, "ground_state": {"method": "r²SCAN", "program": "dft", "energy_above_hull_meV_per_atom": 54, "magnetic_order": "none"}, "notes_on_the_results": {"notes": ["At Y, Ag1, Ag2, Ag3 and Ag4, a coarser mesh of k-points may change the gradient by up to a quarter, or by 0.04 × 10²¹ V/m² where it is small.", "Where the asymmetry is near 1, Vzz's sign and axis say little."]}, "run_times": {"this_property": ["r²SCAN single point with electric field gradients, 2 runs (8 atoms): 27 s (1,260 k-points) and 47 s (2,592 k-points) on 16 vCPUs (AMD EPYC)."]}}